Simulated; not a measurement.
{"formula": "Ag2TiTeO6", "space_group": "R3", "property": "large polarons", "method": {"name": "r²SCAN, by Fröhlich's model and Feynman's solution of it, from the band masses, the Born charges and the vibrations at Γ", "program": "dft", "known_error": "In our tests on six simple semiconductors and halides, the electrons' coupling lay within 20% of the value that follows from measurements in five (listed by Devreese, arXiv:cond-mat/0004497) and was half of it in CuCl (whose measured phonon we took from memory), and holes, edges of d or f bands and compounds of Pb, Bi or Po weren't tested."}, "notes": ["Spin–orbit coupling is left out. Where an edge is made of the levels of Te, other than s levels, it can change that carrier's mass severalfold, and the other values change with the mass.", "Masses are in electron masses, at the polar phonons' energy from each band edge, and α is the Fröhlich coupling. The model leaves out short-range forces, which can trap a carrier whatever its α.", "Here k is in the reciprocal vectors of the cell that is given.", "The remaining notes are on the crystal's structure and ground state.", "r²SCAN puts Cu's and Ag's filled d levels too high, so such a compound's gap is typically 0.8 to 1.5 eV too narrow, and can close."], "caution": "Some of these results are doubtful; see the notes after them.", "values": {"electron_frohlich_coupling": 1.46, "electron_polaron_binding_meV": 81, "electron_polaron_mass_m_e": 0.66, "hole_frohlich_coupling": 3.42, "hole_polaron_binding_meV": 204, "hole_polaron_mass_m_e": null, "mean_longitudinal_polar_phonon_meV": 56}, "structure": {"cell": {"a": 5.242, "c": 16.59}, "sites": [["Ag", "3a", 0, 0, 0], ["Ag", "3a", 0, 0, 0.2819], ["Ti", "3a", 0, 0, 0.4804], ["Te", "3a", 0, 0, 0.7997], ["O", "9b", 0.0032, 0.3928, 0.0721], ["O", "9b", 0.0588, 0.7121, 0.5368]], "relaxed_in": "r²SCAN", "starting_structure": "a calculated one, made by putting other elements into a structure from the Materials Project or the Crystallography Open Database and relaxing it with the learned potential PET-OMat"}, "ground_state": {"method": "r²SCAN", "program": "dft", "energy_above_hull_meV_per_atom": 0, "magnetic_order": "none"}, "notes_on_the_results": {"notes": ["ε∞ is 5.12 and ε₀ is 14.1, and 1/ε∞ − 1/ε₀, as a mean over directions, is 0.124. The longitudinal polar modes that screen most lie between 16 and 85 meV. One mean stands for them only roughly.", "Electrons, at Γ: the conductivity mass is 0.50, and α uses ⟨√m⟩² = 0.50. Summed over the polar modes, α is 1.46, and with a mean phonon of 54 meV the length √(ħ/2mω) is 11.8 Å. The polaron is bound by 80.9 meV, and its mass is 0.66.", "Holes, at a point near k = (0.29, −0.05, 0.61): the conductivity mass is 2.9, and α uses ⟨√m⟩² = 2.9. Summed over the polar modes, α is 3.42, and with a mean phonon of 57 meV the length √(ħ/2mω) is 4.8 Å. The polaron is bound by 204 meV, and its mass is 7.8. With the band's anisotropy, the coupling adds to the polaron's mass, to first order, as α = 4.37 would in a round band. By direction and band, the masses run from about 1.2 to 11 or more, so one mass stands for them only roughly. So heavy a carrier, with so short a length, may really be a small polaron, which this model doesn't describe. The band is no ellipsoid, and by a rough estimate its warping could change the polaron's mass by over a fifth. So the polaron's mass counts as no value. At Γ the valence bands are within 0.03 eV of this edge, which a parabola with that conductivity mass wouldn't be, so the holes' values are rough.", "Each band within 0.12 eV of an edge is calculated out to 0.4 Å⁻¹ from it, and interpolated smoothly between the calculated directions. The conductivity mass is from the carriers' mean squared speed in those bands, by Boltzmann's weights. Their kT is set to two fifths of the phonons' energy, so that a parabolic band's current would be carried at that energy.", "For the coupling and the range of masses, a band is taken as a parabola in each direction, which understates α and the polaron's mass where it flattens further out. Where it doesn't reach the phonons' energy, the parabola is fitted where it comes nearest to that, and is rough. In the coupling, a split-off band counts by its Boltzmann factor at 300 K, or is left out if it's over 0.04 eV away and flat in some direction. A polaron's mass is the conductivity mass times the factor that Feynman's whole solution gives for the ellipsoid that best fits its band.", "The stiffness against its softest strain is too small, or too uncertain, to tell whether the structure is mechanically stable.", "With so narrow a calculated gap, ε∞ and a light band's mass can be far off, and the polarons' values with them."]}, "run_times": {"this_property": ["r²SCAN DFPT Γ-point phonons, permittivity and Born charges with their ground state (10 atoms, 196 k-points, further k-points of its own for the field's response): 61 s on 16 vCPUs (AMD EPYC).", "r²SCAN single point with band energies, 2 runs (10 atoms, 81 k-points): 6 s (bands at 1 k-point) and 13 s (bands at 77 k-points) on 4 vCPUs (AMD EPYC).", "r²SCAN single point with band energies (10 atoms, 81 k-points, bands at 393 k-points): 19 s on 16 vCPUs (AMD EPYC).", "Together these used 23 vCPU-minutes."]}}